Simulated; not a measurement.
{"formula": "K6CdO4", "space_group": "P6_3mc", "property": "electronic permittivity and Born charges", "method": {"name": "HSE06 perturbation theory, with the ions held, on the structure from r²SCAN", "program": "dft", "known_error": "In our tests of HSE06 on 19 crystals without moments, the electronic permittivity was typically 2% from the measured one, and at worst 35% too low."}, "notes": ["The indices and the reflectance, at normal incidence, hold well below the gap and above the vibrations, and the polarisability is by Clausius and Mossotti's relation. A single permittivity is a mean over directions, and the single index and the reflectance follow from the mean electronic permittivity. The principal indices are listed lowest first, and the birefringence is their spread.", "Tensors have x along a and y in the plane of a and b, and a Born tensor is that of the atom at its site's listed position, with a row for each direction of the field. An element's sites are numbered in the structure's order.", "The structure's stability wasn't tested in HSE06.", "The remaining notes are on the crystal's structure and ground state.", "The gap of an oxide of Zn, Cd, In or tetravalent Sn in r²SCAN is often half the real one."], "values": {"electronic_permittivity": 2.95, "refractive_index": 1.72, "principal_refractive_indices": [1.715, 1.715, 1.722], "birefringence": 0.007, "reflectance_below_the_gap": 0.07, "electronic_polarisability_Å3_per_formula_unit": 20.2, "electronic_permittivity_tensor": [[2.94, 0, 0], [0, 2.94, 0], [0, 0, 2.97]], "born_charges_e": [{"site": "K1", "mean": 1.09, "tensor": [[1.06, 0.1, -0.05], [0.1, 1.17, 0.03], [-0.09, 0.05, 1.05]]}, {"site": "K2", "mean": 1.07, "tensor": [[1.1, -0.15, -0.06], [-0.15, 0.92, 0.04], [-0.04, 0.02, 1.18]]}, {"site": "Cd", "mean": 1.77, "tensor": [[1.76, 0, 0], [0, 1.76, 0], [0, 0, 1.81]]}, {"site": "O1", "mean": -2.02, "tensor": [[-1.75, 0, 0], [0, -1.75, 0], [0, 0, -2.56]]}, {"site": "O2", "mean": -2.08, "tensor": [[-2.2, 0.12, -0.2], [0.12, -2.06, 0.11], [-0.14, 0.08, -1.97]]}]}, "structure": {"cell": {"a": 8.659, "c": 6.617}, "sites": [["K", "6c", 0.1439, 0.8561, 0], ["K", "6c", 0.4634, 0.5366, 0.3311], ["Cd", "2b", "1/3", "2/3", 0.7214], ["O", "2b", "1/3", "2/3", 0.0544], ["O", "6c", 0.192, 0.808, 0.61]], "relaxed_in": "r²SCAN", "starting_structure": "a calculated one from the Materials Project"}, "ground_state": {"method": "r²SCAN", "program": "dft", "energy_above_hull_meV_per_atom": 0, "magnetic_order": "none"}, "run_times": {"this_property": ["HSE06 single point (22 atoms, 12 k-points): 42 s on 16 vCPUs (Intel Xeon).", "HSE06 DFPT permittivity and Born charges with their ground state (22 atoms, 12 k-points, further k-points of its own for the field's response): 85 s on 32 vCPUs (Intel Xeon).", "Together these used 57 vCPU-minutes."]}}